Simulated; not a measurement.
{"formula": "Ba5AuBi2O", "space_group": "P4/mmm", "property": "optical response and colour of a metal", "method": {"name": "r²SCAN+rVV10", "program": "dft", "known_error": "In our tests on 21 metals, its reflectance near 633 nm missed the measured one by 4 percentage points in the median, but by 19 to 28 in copper, TiN and AuAl₂, and in an earlier test by 38 in VN."}, "notes": ["The spectrum is that of independent particles, without local fields or spin–orbit coupling. The free electrons' damping isn't calculated, but taken as 0.1 eV. The transitions between bands are smeared by 0.1 eV, and their lifetimes, which would smooth peaks and dips, are left out.", "A reflectance is a flat surface's at normal incidence, and the colour is that of its mirror reflection in daylight. They and ε are means over polarisations. The film is free-standing and has that mean ε, and the sunlight is AM1.5G. The sphere is far smaller than the wavelength, and a value for a range is a mean over photon energy.", "The lowest plasmon is taken as the first energy at which ε₁ rises through zero with an ε₂ under 2, or under 5 if that zero is sharp. The strongest peak of energy loss can lie far higher."], "structure": {"cell": {"a": 5.205, "c": 12.479}, "sites": [["Ba", "1a", 0, 0, 0], ["Ba", "2e", 0, 0.5, 0.5], ["Ba", "2h", 0.5, 0.5, 0.2494], ["Au", "1c", 0.5, 0.5, 0], ["Bi", "2g", 0, 0, 0.2915], ["O", "1d", 0.5, 0.5, 0.5]], "relaxed_in": "r²SCAN+rVV10", "starting_structure": "a calculated one from the Alexandria database"}, "values": {"unscreened_plasma_energy_of_free_electrons_eV": 1.63, "least_unscreened_plasma_energy_over_polarisations_eV": 0.47, "polarisation_of_plasmon_and_onset": "across c", "lowest_plasmon_eV": 7.61, "interband_onset_eV": null, "reflectance_percent": {"450 nm": 30, "550 nm": 31, "633 nm": 31, "650 nm": 31}, "permittivity_at_633_nm": {"ε1": 7.6, "ε2": 7.0}, "interband_ε2": {"0.5 eV": 2.7, "0.75 eV": 0.87, "1 eV": 1.4, "1.25 eV": 5.2, "1.5 eV": 6.6, "2 eV": 7.2, "3 eV": 7.2, "5 eV": 5.6}, "colour_CIELAB": {"L*": 63, "a*": -1, "b*": 1, "C*": 2}, "sunlight_absorbed_by_an_opaque_piece_percent": 69, "daylight_through_a_10_nm_film_percent": 48, "width_of_hyperbolic_range_eV": 0.22, "absorption_of_a_small_sphere_in_water_um2_per_um3": {"400 to 700 nm": 14, "700 to 1350 nm": 3.8}, "mean_interband_ε2_from_800_to_2500_nm": 3.1}, "ground_state": {"method": "r²SCAN+rVV10", "program": "dft", "energy_above_hull_meV_per_atom": 82, "magnetic_order": "none"}, "notes_on_the_results": {"notes": ["The free electrons' plasma energy is 1.63 eV (2.0 across c and 0.5 along c). The plasmon is given for light polarised across c, where the crystal conducts best. That polarisation's ε₁ first rises through zero at 0.67 eV, but with an ε₂ of 2.9 that is too damped to count as a plasmon. With such a loss a zero counts only if its width is under a fifth of its energy, and this one's width is 0.18 eV, which depends on the assumed damping. The lowest zero that is sharp, or has little loss, is the plasmon at 7.61 eV. By axis, the lowest plasmons are: 7.61 eV (a zero at 0.67 eV is too damped) across c and none under 8 eV (a zero at 0.10 eV is too damped) along c.", "Up to 8 eV, the mean ε₂ of the transitions between bands has local peaks of 8.1 at 2.5 eV and 9.4 at 4.4 eV. For light polarised across c, the ε₂ of the transitions between bands is already over 1 at 0.3 eV, the lowest energy that is looked at, so no onset is given. A clear window, in which it stays under 1 just above the plasmon, is looked for only where the plasmon lies under 5 eV.", "At 633 nm, depending on the polarisation, it reflects 33% across c and 28% along c, a contrast of 5 points.", "Between 0.5 and 5 eV, a small sphere of it in water absorbs with its most prominent peak at 0.61 eV, where its cross-section for each volume is 10 μm² per μm³ and ε is −2.2 + 3.9i for the polarisation that absorbs most. By 5 eV that cross-section has risen further, to 76. The sphere's plasmon needs ε₁ near −3.5 and a small ε₂.", "From 0.3 eV, the lowest energy that is looked at, to 0.52 eV the crystal is hyperbolic: ε₁ is negative for one polarisation and positive for another, and in both larger in size than ε₂. The loss matters least at 0.30 eV, where ε is −25 + 21i across c and 8.3 + 0.74i along c. Its upper end is set by the negative ε₁, and just beyond it ε is −5.8 + 6.0i across c."]}, "run_times": {"this_property": ["r²SCAN+rVV10 single point with independent-particle optics (9 atoms, 196 k-points, 98-point k-mesh for the optics, 167 bands, k·p interpolation between the k-points): 64 s on 4 vCPUs (AMD EPYC)."]}}